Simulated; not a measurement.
{"material": "Rh₂Sn on InGaP₂(110)", "family": "metallic compounds on III–V and II–VI semiconductors", "design": {"semiconductor": "InGaP2", "face": "(110)", "contact": "Rh2Sn"}, "name": "Rh₂Sn on InGaP₂(110)", "semiconductor": "InGaP2", "semiconductor_face": "(110)", "contact": "Rh2Sn", "contact_structure": "relaxed from COD 1522864", "contact_space_group": "Pnma", "spin": "none, so any magnetic order is left out", "terminating_element": null, "segregated_element": null, "method": "Periodic cells of alternating semiconductor and contact, each with two interfaces and its own orientation of the contact, which takes the strain. The learned potential PET-MAD chose each cell's endings and arrangement. Our DFT code then relaxed all but the semiconductor's middle in r²SCAN (PAW, 480 eV). A barrier joins r²SCAN's Fermi level to the bulk's HSE06 band edges through the electrostatic potential in that middle, with spin–orbit coupling in the valence edge. It and the interface energy are means of the cell's two interfaces. The interface energy is against the bulk semiconductor and the strained contact, whose strain energy is the learned potential's, at the chemical potentials given, which are in the middle of any range that is left free, and against the pure element for any added atoms. That with no reservoir has each cell at the potentials that favour it least, of those that the two crystals allow with the difference between the two mixed elements held as given. A relaxation has settled once its forces are under 0.12 eV/Å and the next step promises under 0.03 eV, or once they are under 0.35 eV/Å and two steps have gained under 0.03 eV.", "check_against_measurements": {"summary": "This method failed its comparison with measurements on such contacts. Against 47 published barriers of cleanly laid contacts on III–V crystals, nearly all pure metals and two on an antimony-covered face, it was 0.30 eV off (root mean square), and 0.19 eV too low on average. The difference between two contacts on one crystal was 0.22 eV off, which is worse than the 0.17 eV of predicting none, though the difference between two semiconductors under one metal did beat that. These compounds, the ordered alloys and interface energies are unchecked. So these values are this method's, and aren't known to be a real contact's.", "properties": {}}, "notes": ["every interface is clean and at 0 K; the search lets the outer 3 to 4 Å of each crystal mix, which for a reactive metal can take up most or all of the contact, as that may be only 11 Å thick", "the search is short and can miss the lowest arrangement, and the barriers have no image lowering or band bending", "the k-mesh is shifted to leave out the zone's centre, so states at a band's very edge aren't sampled; a negative barrier means that the Fermi level lies in the band, and its size is rough", "VASP supplied the band edges' small steps from the k-mesh to the true extrema, and the spin–orbit shift", "the two mixed elements' chemical potentials differ as the energies of formation of InP and GaP do, or as nearly as the contact allows", "InGaP₂ is an ordered crystal, which stands for the alloy with equal parts"], "caution": "Some of these results are doubtful; see the notes after them.", "electron_barrier_eV": 0.89, "hole_barrier_eV": 0.85, "hse06_band_gap_eV": 1.73, "interface_energy_J_per_m2": 0.21, "interface_energy_with_no_reservoir_J_per_m2": 0.64, "values_are": "means over the cells", "cells_without_a_result": 0, "barrier_standard_error_eV": 0.08, "barrier_standard_error_is": "from the 0.14 eV by which such a contact's cells usually scatter", "chemical_potentials_against_the_elements_eV": {"In": -0.35, "Ga": -0.64, "P": -0.35, "Rh": -0.31, "Sn": -0.62}, "cells": [{"contact_face": "(001)", "contact_strains_percent": [3.0, -5.3], "area_angstrom2": 45.7, "formula": "Ga12In14P29Rh39Sn16", "electron_barrier_eV": 0.84, "hole_barrier_eV": 0.89, "interface_energy_J_per_m2": -0.01, "rough_electron_barriers_at_the_semiconductors_upper_and_lower_faces_from_the_field_in_its_middle_eV": [1.06, 0.62], "k_mesh": [4, 4, 1], "largest_force_eV_per_angstrom": 0.087, "relaxation_settled": true, "thickest_mixed_layer_angstrom": 1.8, "contact_atoms": 55, "contact_atoms_over_3.6_angstrom_from_the_semiconductors": 35, "structure_from_the_learned_potential": {"lattice_angstrom": [[4.002, 5.714, 0.0], [-4.002, 5.714, 0.0], [1.454, 2.681, 45.252]], "species": ["Sn", "Sn", "Rh", "Rh", "Rh", "Sn", "Rh", "Sn", "Rh", "P", "Rh", "P", "P", "Rh", "Rh", "Rh", "P", "In", "P", "In", "P", "Ga", "P", "Ga", "In", "In", "P", "P", "Ga", "P", "Ga", "P", "P", "In", "P", "In", "Ga", "P", "Ga", "P", "P", "In", "P", "In", "Ga", "P", "Ga", "P", "P", "In", "P", "In", "Ga", "P", "Ga", "P", "P", "P", "In", "In", "Ga", "Ga", "P", "P", "Rh", "P", "P", "Rh", "In", "In", "Rh", "Rh", "Rh", "Rh", "Sn", "Sn", "Rh", "Rh", "Rh", "Rh", "Sn", "Sn", "Rh", "Rh", "Rh", "Rh", "Sn", "Sn", "Rh", "Rh", "Rh", "Rh", "Sn", "Sn", "Rh", "Rh", "Rh", "Rh", "Sn", "Sn", "Rh", "Rh", "Rh", "Rh", "Sn", "Sn", "Rh", "Rh", "Rh", "Rh"], "cartesian_positions_angstrom": [[-0.604, 2.404, -17.95], [-0.689, 8.228, -17.8], [-0.619, 5.579, -17.526], [3.364, 5.473, -17.229], [1.391, 7.299, -16.321], [-2.396, 4.355, -16.128], [-2.677, 7.223, -16.14], [1.193, 4.374, -16.076], [-0.592, 8.95, -15.132], [3.207, 6.781, -15.101], [-0.559, 5.342, -14.282], [0.78, 7.19, -14.149], [-1.727, 7.259, -14.03], [-3.342, 5.556, -13.949], [0.268, 2.722, -13.847], [2.034, 5.151, -13.444], [0.084, 4.521, -12.25], [1.99, 8.476, -12.227], [0.032, 10.268, -11.995], [-1.823, 8.539, -11.809], [1.986, 7.049, -10.087], [0.027, 5.665, -10.035], [-1.972, 6.974, -9.904], [-0.018, 11.468, -9.979], [1.985, 8.552, -8.034], [-1.975, 8.599, -7.954], [-0.001, 4.386, -8.028], [0.013, 10.143, -8.001], [4.002, 5.714, -6.003], [-2.001, 7.021, -6.003], [0.0, 5.714, -6.003], [2.001, 7.021, -6.003], [0.0, 10.119, -4.002], [2.001, 2.857, -4.002], [0.0, 4.406, -4.002], [-2.001, 2.857, -4.002], [4.002, 5.714, -2.001], [-2.001, 7.021, -2.001], [0.0, 5.714, -2.001], [2.001, 7.021, -2.001], [0.0, 10.119, 0.0], [2.001, 2.857, 0.0], [0.0, 4.406, 0.0], [-2.001, 2.857, 0.0], [4.002, 5.714, 2.001], [-2.001, 7.021, 2.001], [0.0, 5.714, 2.001], [2.001, 7.021, 2.001], [0.0, 10.119, 4.002], [2.001, 2.857, 4.002], [0.0, 4.406, 4.002], [-2.001, 2.857, 4.002], [4.002, 5.714, 6.003], [-2.001, 7.021, 6.003], [0.0, 5.714, 6.003], [2.001, 7.021, 6.003], [0.034, 4.365, 7.943], [-0.026, 10.098, 7.99], [-1.983, 8.51, 8.082], [1.986, 8.59, 8.008], [-0.067, 5.731, 9.851], [-0.12, 11.264, 10.067], [-2.076, 6.946, 10.093], [1.996, 7.074, 10.063], [-1.169, 3.548, 10.921], [1.171, 10.029, 12.177], [0.567, 4.378, 12.117], [2.881, 4.497, 12.338], [-1.222, 7.397, 12.506], [2.82, 7.248, 12.701], [-3.07, 5.841, 13.793], [0.696, 5.875, 13.761], [0.776, 8.687, 13.962], [0.857, 3.016, 13.942], [-1.185, 4.371, 15.124], [2.818, 4.491, 15.106], [-1.193, 7.112, 15.343], [2.826, 7.228, 15.387], [0.813, 5.4, 16.579], [0.815, 11.119, 16.598], [0.798, 8.086, 16.812], [0.836, 2.382, 16.812], [2.82, 3.804, 17.838], [-1.189, 3.787, 17.845], [-1.186, 6.645, 18.18], [2.82, 6.642, 18.199], [0.813, 5.234, 19.258], [0.82, 10.945, 19.272], [0.817, 2.548, 19.479], [0.817, 8.254, 19.477], [2.814, 4.267, 20.693], [-1.182, 4.264, 20.695], [-1.19, 7.289, 20.902], [2.822, 7.29, 20.905], [0.817, 5.884, 21.948], [-3.187, 5.872, 21.968], [0.82, 3.019, 22.321], [0.814, 8.723, 22.309], [2.828, 4.42, 23.377], [-1.195, 4.419, 23.369], [-1.206, 7.129, 23.588], [2.839, 7.137, 23.591], [0.816, 5.396, 24.721], [0.817, 11.103, 24.802], [0.822, 2.341, 25.105], [0.81, 8.054, 25.019], [2.82, 3.743, 26.107], [-1.184, 3.752, 26.081], [-1.191, 6.612, 26.464], [2.814, 6.65, 26.459]]}, "structure_relaxed_in_r2scan": {"lattice_angstrom": [[4.002, 5.714, 0.0], [-4.002, 5.714, 0.0], [1.449, 2.638, 45.284]], "species": ["Sn", "Sn", "Rh", "Rh", "Rh", "Sn", "Rh", "Sn", "Rh", "P", "Rh", "P", "P", "Rh", "Rh", "Rh", "P", "In", "P", "In", "P", "Ga", "P", "Ga", "In", "In", "P", "P", "Ga", "P", "Ga", "P", "P", "In", "P", "In", "Ga", "P", "Ga", "P", "P", "In", "P", "In", "Ga", "P", "Ga", "P", "P", "In", "P", "In", "Ga", "P", "Ga", "P", "P", "P", "In", "In", "Ga", "Ga", "P", "P", "Rh", "P", "P", "Rh", "In", "In", "Rh", "Rh", "Rh", "Rh", "Sn", "Sn", "Rh", "Rh", "Rh", "Rh", "Sn", "Sn", "Rh", "Rh", "Rh", "Rh", "Sn", "Sn", "Rh", "Rh", "Rh", "Rh", "Sn", "Sn", "Rh", "Rh", "Rh", "Rh", "Sn", "Sn", "Rh", "Rh", "Rh", "Rh", "Sn", "Sn", "Rh", "Rh", "Rh", "Rh"], "cartesian_positions_angstrom": [[-0.608, 2.444, -17.997], [-0.688, 8.244, -17.83], [-0.624, 5.593, -17.544], [3.348, 5.51, -17.266], [1.393, 7.314, -16.346], [-2.417, 4.389, -16.165], [-2.707, 7.277, -16.158], [1.198, 4.406, -16.084], [-0.58, 8.953, -15.142], [3.224, 6.846, -15.134], [-0.542, 5.338, -14.217], [0.762, 7.199, -14.196], [-1.748, 7.253, -14.067], [-3.363, 5.57, -13.989], [0.275, 2.742, -13.771], [2.037, 5.155, -13.401], [0.11, 4.527, -12.195], [1.977, 8.442, -12.26], [0.012, 10.259, -12.02], [-1.806, 8.501, -11.799], [1.978, 7.045, -10.084], [0.019, 5.66, -9.997], [-1.986, 6.949, -9.887], [-0.034, 11.452, -9.989], [1.985, 8.543, -8.036], [-1.974, 8.588, -7.959], [0.002, 4.374, -8.003], [0.01, 10.14, -8.001], [4.002, 5.714, -6.003], [-2.001, 7.021, -6.003], [0.0, 5.714, -6.003], [2.001, 7.021, -6.003], [0.0, 10.119, -4.002], [2.001, 2.857, -4.002], [0.0, 4.406, -4.002], [-2.001, 2.857, -4.002], [4.002, 5.714, -2.001], [-2.001, 7.021, -2.001], [0.0, 5.714, -2.001], [2.001, 7.021, -2.001], [0.0, 10.119, 0.0], [2.001, 2.857, 0.0], [0.0, 4.406, 0.0], [-2.001, 2.857, 0.0], [4.002, 5.714, 2.001], [-2.001, 7.021, 2.001], [0.0, 5.714, 2.001], [2.001, 7.021, 2.001], [0.0, 10.119, 4.002], [2.001, 2.857, 4.002], [0.0, 4.406, 4.002], [-2.001, 2.857, 4.002], [4.002, 5.714, 6.003], [-2.001, 7.021, 6.003], [0.0, 5.714, 6.003], [2.001, 7.021, 6.003], [0.038, 4.356, 7.912], [-0.037, 10.108, 7.98], [-1.982, 8.501, 8.08], [1.976, 8.598, 7.998], [-0.106, 5.699, 9.846], [-0.156, 11.253, 10.089], [-2.09, 6.931, 10.087], [1.957, 7.081, 10.06], [-1.15, 3.52, 10.894], [1.189, 9.989, 12.202], [0.581, 4.351, 12.128], [2.899, 4.466, 12.369], [-1.232, 7.384, 12.513], [2.816, 7.245, 12.709], [-3.061, 5.828, 13.805], [0.726, 5.867, 13.773], [0.772, 8.677, 14.002], [0.866, 3.007, 13.972], [-1.176, 4.374, 15.12], [2.822, 4.503, 15.125], [-1.175, 7.108, 15.376], [2.838, 7.226, 15.397], [0.819, 5.397, 16.586], [0.831, 11.116, 16.604], [0.811, 8.084, 16.837], [0.843, 2.38, 16.835], [2.826, 3.816, 17.852], [-1.177, 3.811, 17.858], [-1.182, 6.663, 18.201], [2.82, 6.662, 18.199], [0.824, 5.239, 19.257], [0.818, 10.959, 19.267], [0.813, 2.555, 19.497], [0.822, 8.279, 19.493], [2.82, 4.268, 20.696], [-1.179, 4.268, 20.686], [-1.183, 7.297, 20.917], [2.819, 7.298, 20.926], [0.818, 5.869, 21.953], [-3.183, 5.872, 21.969], [0.824, 3.014, 22.328], [0.811, 8.723, 22.321], [2.828, 4.434, 23.381], [-1.192, 4.425, 23.364], [-1.201, 7.138, 23.59], [2.834, 7.153, 23.605], [0.81, 5.41, 24.717], [0.826, 11.111, 24.795], [0.819, 2.33, 25.118], [0.809, 8.044, 25.054], [2.821, 3.75, 26.093], [-1.184, 3.749, 26.084], [-1.207, 6.62, 26.463], [2.819, 6.646, 26.48]]}}, {"contact_face": "(001)", "contact_strains_percent": [2.2, -4.5], "area_angstrom2": 68.6, "formula": "Ga17In15P39Rh56Sn24", "electron_barrier_eV": 0.82, "hole_barrier_eV": 0.91, "interface_energy_J_per_m2": 0.21, "depth_of_the_deepest_atom_whose_bonding_differs_from_the_bulks_angstrom": 4.1, "k_mesh": [4, 4, 1], "largest_force_eV_per_angstrom": 0.033, "relaxation_settled": true, "thickest_mixed_layer_angstrom": 1.6, "contact_atoms": 80, "contact_atoms_over_3.6_angstrom_from_the_semiconductors": 54, "structure_from_the_learned_potential": {"lattice_angstrom": [[4.002, 5.714, 0.0], [-8.004, 5.714, 0.0], [0.007, 3.366, 41.253]], "species": ["Sn", "Sn", "Sn", "Rh", "Rh", "Rh", "Rh", "Rh", "Rh", "Sn", "Sn", "Sn", "Rh", "Rh", "Rh", "Rh", "Rh", "P", "P", "P", "Rh", "P", "P", "P", "Rh", "Ga", "Ga", "In", "In", "In", "P", "P", "P", "Ga", "P", "Ga", "P", "Ga", "P", "P", "In", "P", "In", "P", "In", "Ga", "P", "Ga", "P", "Ga", "P", "P", "In", "P", "In", "P", "In", "Ga", "P", "Ga", "P", "Ga", "P", "P", "In", "P", "In", "P", "In", "Ga", "P", "Ga", "P", "Ga", "P", "P", "P", "P", "In", "In", "In", "Ga", "P", "Ga", "Ga", "P", "P", "Rh", "Rh", "P", "Rh", "P", "P", "Rh", "Rh", "Rh", "Rh", "Sn", "Sn", "Sn", "Rh", "Rh", "Rh", "Rh", "Rh", "Rh", "Sn", "Sn", "Sn", "Rh", "Rh", "Rh", "Rh", "Rh", "Rh", "Sn", "Sn", "Sn", "Rh", "Rh", "Rh", "Rh", "Rh", "Rh", "Sn", "Sn", "Sn", "Rh", "Rh", "Rh", "Rh", "Rh", "Rh", "Sn", "Sn", "Sn", "Rh", "Rh", "Rh", "Rh", "Rh", "Rh", "Sn", "Sn", "Sn", "Rh", "Rh", "Rh", "Rh", "Rh", "Rh"], "cartesian_positions_angstrom": [[-2.998, 3.738, -15.316], [2.416, 5.586, -15.331], [-4.298, 7.58, -15.266], [-1.756, 8.452, -14.991], [-0.488, 4.621, -15.016], [-7.106, 6.569, -14.919], [-1.648, 2.029, -13.921], [-2.936, 5.88, -13.818], [-4.138, 9.752, -13.742], [-5.523, 4.935, -13.535], [1.168, 3.145, -13.508], [-0.173, 6.874, -13.542], [-2.215, 8.227, -12.129], [-4.767, 7.296, -12.103], [-0.894, 4.594, -12.217], [2.047, 5.416, -11.958], [-7.476, 6.6, -12.035], [-1.176, 2.318, -11.816], [-4.274, 9.47, -11.554], [-2.69, 5.949, -11.582], [-2.648, 3.317, -10.496], [-0.926, 8.913, -10.493], [-6.066, 6.892, -10.234], [1.614, 6.817, -9.94], [-4.355, 5.412, -10.129], [0.066, 5.092, -10.113], [3.697, 5.595, -9.85], [-6.007, 8.418, -8.127], [-1.908, 8.538, -8.076], [-2.105, 2.958, -7.868], [-4.014, 10.013, -7.936], [-4.039, 4.553, -7.981], [0.02, 4.285, -7.914], [-4.002, 5.714, -6.003], [-2.001, 7.021, -6.003], [4.002, 5.714, -6.003], [-6.003, 7.021, -6.003], [0.0, 5.714, -6.003], [2.001, 7.021, -6.003], [-4.002, 4.406, -4.002], [-2.001, 8.57, -4.002], [-4.002, 10.119, -4.002], [2.001, 2.857, -4.002], [0.0, 4.406, -4.002], [-2.001, 2.857, -4.002], [-4.002, 5.714, -2.001], [-2.001, 7.021, -2.001], [4.002, 5.714, -2.001], [-6.003, 7.021, -2.001], [0.0, 5.714, -2.001], [2.001, 7.021, -2.001], [-4.002, 4.406, 0.0], [-2.001, 8.57, 0.0], [-4.002, 10.119, 0.0], [2.001, 2.857, 0.0], [0.0, 4.406, 0.0], [-2.001, 2.857, 0.0], [-4.002, 5.714, 2.001], [-2.001, 7.021, 2.001], [4.002, 5.714, 2.001], [-6.003, 7.021, 2.001], [0.0, 5.714, 2.001], [2.001, 7.021, 2.001], [-4.002, 4.406, 4.002], [-2.001, 8.57, 4.002], [-4.002, 10.119, 4.002], [2.001, 2.857, 4.002], [0.0, 4.406, 4.002], [-2.001, 2.857, 4.002], [-4.002, 5.714, 6.003], [-2.001, 7.021, 6.003], [4.002, 5.714, 6.003], [-6.003, 7.021, 6.003], [0.0, 5.714, 6.003], [2.001, 7.021, 6.003], [-4.02, 4.246, 7.895], [-3.981, 10.125, 7.939], [0.013, 4.403, 7.921], [-5.977, 8.632, 7.925], [-2.069, 8.454, 8.11], [-1.944, 2.774, 8.158], [-4.595, 5.175, 9.995], [-6.114, 7.009, 9.861], [-3.723, 11.016, 10.122], [-0.102, 5.122, 10.111], [-2.49, 6.974, 10.312], [-1.387, 2.688, 10.786], [-2.293, 9.184, 11.137], [-2.41, 4.711, 11.291], [1.642, 6.516, 11.612], [-0.622, 6.974, 11.651], [-5.786, 8.178, 11.692], [-4.212, 3.484, 11.925], [2.957, 4.69, 12.005], [0.273, 3.657, 12.1], [-3.778, 7.036, 12.203], [-6.335, 5.922, 12.61], [-0.302, 1.582, 13.722], [-3.022, 9.223, 13.702], [-1.5, 5.489, 13.7], [-4.009, 4.595, 13.813], [1.163, 6.36, 13.825], [-5.641, 8.325, 13.96], [-1.724, 3.269, 15.088], [-4.488, 10.827, 15.122], [-3.133, 7.039, 15.111], [-0.239, 8.103, 15.31], [-5.642, 6.085, 15.315], [1.008, 4.25, 15.422], [-0.944, 5.732, 16.364], [-2.283, 9.455, 16.359], [0.409, 1.849, 16.389], [-3.624, 4.725, 16.718], [-4.952, 8.515, 16.769], [1.718, 6.644, 16.727], [-1.642, 3.296, 17.772], [-2.976, 7.084, 17.797], [-4.318, 10.891, 17.793], [-0.457, 8.001, 18.005], [-5.802, 6.075, 18.004], [0.869, 4.185, 18.06], [-1.433, 5.496, 19.215], [-2.773, 9.301, 19.216], [-0.12, 1.681, 19.211], [-4.25, 4.498, 19.435], [-5.59, 8.287, 19.448], [1.087, 6.412, 19.437], [-2.278, 3.059, 20.486], [-3.606, 6.863, 20.492], [3.054, 4.952, 20.493], [-0.941, 7.823, 20.837], [-6.274, 5.91, 20.838], [0.39, 3.998, 20.859], [-1.577, 5.451, 21.892], [-2.919, 9.263, 21.897], [-0.245, 1.627, 21.895], [-4.105, 4.545, 22.12], [-5.445, 8.348, 22.129], [1.222, 6.437, 22.118], [-1.796, 3.224, 23.285], [-3.126, 7.044, 23.3], [-4.466, 10.851, 23.319], [-0.31, 8.046, 23.542], [-5.627, 6.14, 23.563], [1.03, 4.231, 23.575], [-0.941, 5.668, 24.582], [-2.277, 9.498, 24.597], [0.402, 1.865, 24.602], [-3.604, 4.696, 24.978], [-4.956, 8.564, 24.978], [1.688, 6.608, 24.983]]}, "structure_relaxed_in_r2scan": {"lattice_angstrom": [[4.002, 5.714, 0.0], [-8.004, 5.714, 0.0], [-0.043, 3.376, 41.218]], "species": ["Sn", "Sn", "Sn", "Rh", "Rh", "Rh", "Rh", "Rh", "Rh", "Sn", "Sn", "Sn", "Rh", "Rh", "Rh", "Rh", "Rh", "P", "P", "P", "Rh", "P", "P", "P", "Rh", "Ga", "Ga", "In", "In", "In", "P", "P", "P", "Ga", "P", "Ga", "P", "Ga", "P", "P", "In", "P", "In", "P", "In", "Ga", "P", "Ga", "P", "Ga", "P", "P", "In", "P", "In", "P", "In", "Ga", "P", "Ga", "P", "Ga", "P", "P", "In", "P", "In", "P", "In", "Ga", "P", "Ga", "P", "Ga", "P", "P", "P", "P", "In", "In", "In", "Ga", "P", "Ga", "Ga", "P", "P", "Rh", "Rh", "P", "Rh", "P", "P", "Rh", "Rh", "Rh", "Rh", "Sn", "Sn", "Sn", "Rh", "Rh", "Rh", "Rh", "Rh", "Rh", "Sn", "Sn", "Sn", "Rh", "Rh", "Rh", "Rh", "Rh", "Rh", "Sn", "Sn", "Sn", "Rh", "Rh", "Rh", "Rh", "Rh", "Rh", "Sn", "Sn", "Sn", "Rh", "Rh", "Rh", "Rh", "Rh", "Rh", "Sn", "Sn", "Sn", "Rh", "Rh", "Rh", "Rh", "Rh", "Rh", "Sn", "Sn", "Sn", "Rh", "Rh", "Rh", "Rh", "Rh", "Rh"], "cartesian_positions_angstrom": [[-2.927, 3.725, -15.28], [2.475, 5.574, -15.283], [-4.245, 7.576, -15.256], [-1.706, 8.442, -14.965], [-0.423, 4.624, -14.984], [-7.043, 6.529, -14.905], [-1.545, 2.037, -13.895], [-2.922, 5.867, -13.817], [-4.056, 9.731, -13.748], [-5.461, 4.906, -13.493], [1.226, 3.107, -13.521], [-0.11, 6.878, -13.522], [-2.202, 8.134, -12.13], [-4.76, 7.313, -12.092], [-0.873, 4.567, -12.236], [2.074, 5.386, -11.983], [-7.439, 6.583, -11.981], [-1.094, 2.316, -11.778], [-4.288, 9.464, -11.564], [-2.686, 5.843, -11.572], [-2.657, 3.229, -10.548], [-0.941, 8.781, -10.441], [-6.036, 6.934, -10.181], [1.627, 6.753, -9.914], [-4.437, 5.312, -10.212], [0.079, 5.052, -10.116], [3.731, 5.585, -9.829], [-6.028, 8.438, -8.096], [-1.904, 8.545, -8.042], [-2.14, 2.959, -7.898], [-4.013, 9.998, -7.919], [-4.057, 4.587, -8.002], [-0.013, 4.28, -7.91], [-4.002, 5.714, -6.003], [-2.001, 7.021, -6.003], [4.002, 5.714, -6.003], [-6.003, 7.021, -6.003], [0.0, 5.714, -6.003], [2.001, 7.021, -6.003], [-4.002, 4.406, -4.002], [-2.001, 8.57, -4.002], [-4.002, 10.119, -4.002], [2.001, 2.857, -4.002], [0.0, 4.406, -4.002], [-2.001, 2.857, -4.002], [-4.002, 5.714, -2.001], [-2.001, 7.021, -2.001], [4.002, 5.714, -2.001], [-6.003, 7.021, -2.001], [0.0, 5.714, -2.001], [2.001, 7.021, -2.001], [-4.002, 4.406, 0.0], [-2.001, 8.57, 0.0], [-4.002, 10.119, 0.0], [2.001, 2.857, 0.0], [0.0, 4.406, 0.0], [-2.001, 2.857, 0.0], [-4.002, 5.714, 2.001], [-2.001, 7.021, 2.001], [4.002, 5.714, 2.001], [-6.003, 7.021, 2.001], [0.0, 5.714, 2.001], [2.001, 7.021, 2.001], [-4.002, 4.406, 4.002], [-2.001, 8.57, 4.002], [-4.002, 10.119, 4.002], [2.001, 2.857, 4.002], [0.0, 4.406, 4.002], [-2.001, 2.857, 4.002], [-4.002, 5.714, 6.003], [-2.001, 7.021, 6.003], [4.002, 5.714, 6.003], [-6.003, 7.021, 6.003], [0.0, 5.714, 6.003], [2.001, 7.021, 6.003], [-4.039, 4.23, 7.869], [-3.985, 10.14, 7.945], [-0.004, 4.405, 7.923], [-5.982, 8.645, 7.917], [-2.094, 8.45, 8.115], [-1.953, 2.766, 8.164], [-4.588, 5.142, 9.978], [-6.082, 7.006, 9.835], [-3.689, 11.01, 10.142], [-0.081, 5.165, 10.104], [-2.511, 6.975, 10.327], [-1.4, 2.697, 10.778], [-2.267, 9.158, 11.142], [-2.418, 4.711, 11.278], [1.645, 6.514, 11.571], [-0.62, 6.974, 11.67], [-5.796, 8.128, 11.708], [-4.202, 3.496, 11.971], [2.933, 4.675, 12.0], [0.287, 3.66, 12.079], [-3.807, 7.022, 12.25], [-6.339, 5.891, 12.678], [-0.306, 1.604, 13.716], [-3.046, 9.184, 13.696], [-1.495, 5.488, 13.714], [-4.004, 4.603, 13.877], [1.182, 6.369, 13.807], [-5.658, 8.336, 13.991], [-1.718, 3.275, 15.123], [-4.468, 10.834, 15.11], [-3.134, 7.03, 15.151], [-0.22, 8.087, 15.32], [-5.639, 6.089, 15.342], [1.015, 4.281, 15.435], [-0.951, 5.725, 16.393], [-2.271, 9.446, 16.353], [0.404, 1.858, 16.389], [-3.634, 4.707, 16.754], [-4.958, 8.527, 16.78], [1.706, 6.639, 16.751], [-1.638, 3.297, 17.776], [-2.985, 7.075, 17.799], [-4.3, 10.906, 17.763], [-0.482, 7.98, 18.032], [-5.798, 6.086, 18.026], [0.859, 4.174, 18.069], [-1.411, 5.502, 19.229], [-2.765, 9.307, 19.198], [-0.11, 1.682, 19.216], [-4.247, 4.49, 19.454], [-5.585, 8.295, 19.463], [1.106, 6.41, 19.445], [-2.258, 3.066, 20.5], [-3.592, 6.866, 20.493], [3.078, 4.958, 20.492], [-0.924, 7.825, 20.839], [-6.259, 5.908, 20.841], [0.413, 4.006, 20.865], [-1.574, 5.446, 21.888], [-2.912, 9.256, 21.882], [-0.24, 1.633, 21.889], [-4.097, 4.539, 22.134], [-5.436, 8.346, 22.132], [1.23, 6.443, 22.118], [-1.822, 3.215, 23.289], [-3.143, 7.038, 23.291], [-4.479, 10.839, 23.297], [-0.312, 8.045, 23.566], [-5.618, 6.141, 23.585], [1.042, 4.235, 23.598], [-0.952, 5.666, 24.55], [-2.289, 9.494, 24.57], [0.391, 1.864, 24.563], [-3.588, 4.702, 24.989], [-4.941, 8.557, 24.976], [1.705, 6.608, 24.963]]}}, {"contact_face": "(010)", "contact_strains_percent": [3.0, -0.5], "area_angstrom2": 45.7, "formula": "Ga13In14P27Rh31Sn14", "electron_barrier_eV": 1.0, "hole_barrier_eV": 0.73, "interface_energy_J_per_m2": 0.43, "k_mesh": [6, 4, 1], "largest_force_eV_per_angstrom": 0.073, "relaxation_settled": true, "thickest_mixed_layer_angstrom": 2.2, "contact_atoms": 45, "contact_atoms_over_3.6_angstrom_from_the_semiconductors": 30, "structure_from_the_learned_potential": {"lattice_angstrom": [[0.0, 5.714, 0.0], [-8.004, 0.0, 0.0], [2.889, -2.637, 42.722]], "species": ["Rh", "Rh", "Sn", "Rh", "Sn", "Rh", "Rh", "Rh", "Sn", "Sn", "Rh", "Rh", "P", "In", "Rh", "In", "Ga", "P", "Rh", "Ga", "P", "In", "In", "P", "P", "Ga", "P", "Ga", "P", "P", "In", "P", "In", "Ga", "P", "Ga", "P", "P", "In", "P", "In", "Ga", "P", "Ga", "P", "P", "In", "P", "In", "Ga", "P", "Ga", "P", "P", "P", "In", "In", "Ga", "Ga", "P", "P", "In", "P", "P", "In", "Rh", "P", "Ga", "P", "Rh", "Rh", "Rh", "Sn", "Rh", "Sn", "Rh", "Sn", "Sn", "Rh", "Rh", "Rh", "Rh", "Rh", "Rh", "Rh", "Sn", "Sn", "Sn", "Rh", "Rh", "Sn", "Rh", "Rh", "Rh", "Rh", "Rh", "Rh", "Sn", "Sn"], "cartesian_positions_angstrom": [[-0.196, 1.705, -16.33], [-2.989, 4.498, -16.231], [-2.845, 1.862, -16.117], [-5.782, 3.672, -16.259], [-0.325, 4.608, -16.15], [-5.403, 0.813, -16.124], [-1.546, 0.423, -14.169], [-4.424, 2.688, -14.06], [-4.091, 5.334, -14.04], [-6.943, 1.973, -14.073], [-6.747, 4.969, -13.958], [-1.148, 3.34, -13.625], [-0.427, 5.208, -12.498], [-2.818, 1.813, -12.17], [-5.341, 0.689, -11.78], [-5.447, 3.683, -11.704], [-0.51, 3.089, -11.115], [-6.696, 1.713, -10.236], [0.002, 5.479, -10.298], [-3.986, 5.736, -9.896], [-1.825, 1.114, -9.877], [-6.108, 2.881, -7.997], [-1.898, 2.899, -7.975], [-7.988, 4.553, -8.066], [-4.015, 4.359, -7.989], [-4.002, 0.0, -6.003], [-6.003, 1.308, -6.003], [0.0, 0.0, -6.003], [-2.001, 1.308, -6.003], [-4.002, 4.406, -4.002], [-6.003, 2.857, -4.002], [0.0, 4.406, -4.002], [-2.001, 2.857, -4.002], [-4.002, 0.0, -2.001], [-6.003, 1.308, -2.001], [0.0, 0.0, -2.001], [-2.001, 1.308, -2.001], [-4.002, 4.406, 0.0], [-6.003, 2.857, 0.0], [0.0, 4.406, 0.0], [-2.001, 2.857, 0.0], [-4.002, 0.0, 2.001], [-6.003, 1.308, 2.001], [0.0, 0.0, 2.001], [-2.001, 1.308, 2.001], [-4.002, 4.406, 4.002], [-6.003, 2.857, 4.002], [0.0, 4.406, 4.002], [-2.001, 2.857, 4.002], [-4.002, 0.0, 6.003], [-6.003, 1.308, 6.003], [0.0, 0.0, 6.003], [-2.001, 1.308, 6.003], [-4.002, 4.393, 7.973], [-0.008, 4.412, 8.01], [-6.015, 2.854, 8.015], [-1.998, 2.849, 8.016], [-3.989, 5.681, 9.966], [-0.022, 5.724, 10.013], [-6.004, 1.267, 9.999], [-2.011, 1.318, 10.035], [-5.959, 2.86, 11.949], [-4.026, 4.49, 11.99], [0.005, 4.369, 11.997], [-2.047, 2.874, 12.074], [-4.418, 0.302, 13.703], [-2.422, 1.178, 14.029], [-7.745, 5.067, 14.249], [-5.773, 2.041, 14.393], [-3.806, 2.15, 15.681], [-1.521, 5.864, 15.818], [-6.581, 3.442, 15.924], [-1.19, 2.902, 15.917], [-6.443, 0.55, 15.944], [-4.06, 4.857, 15.986], [-2.486, 3.927, 17.987], [-7.942, 4.954, 18.026], [-5.412, 1.989, 18.084], [-0.1, 1.903, 18.089], [-2.885, 1.051, 18.135], [-5.322, 4.727, 18.243], [-4.142, 2.819, 20.216], [-6.538, 0.683, 20.22], [-6.941, 3.519, 20.189], [-1.258, 5.598, 20.182], [-1.515, 2.597, 20.178], [-3.894, 5.509, 20.259], [-5.512, 2.021, 22.308], [-2.513, 3.994, 22.308], [-2.886, 1.16, 22.31], [-7.93, 4.866, 22.312], [-5.313, 4.697, 22.302], [-0.152, 1.871, 22.313], [-4.168, 2.784, 24.423], [-6.531, 0.681, 24.396], [-6.934, 3.528, 24.449], [-1.245, 5.617, 24.436], [-1.524, 2.62, 24.428], [-3.886, 5.476, 24.346]]}, "structure_relaxed_in_r2scan": {"lattice_angstrom": [[0.0, 5.714, 0.0], [-8.004, 0.0, 0.0], [2.928, -2.598, 42.698]], "species": ["Rh", "Rh", "Sn", "Rh", "Sn", "Rh", "Rh", "Rh", "Sn", "Sn", "Rh", "Rh", "P", "In", "Rh", "In", "Ga", "P", "Rh", "Ga", "P", "In", "In", "P", "P", "Ga", "P", "Ga", "P", "P", "In", "P", "In", "Ga", "P", "Ga", "P", "P", "In", "P", "In", "Ga", "P", "Ga", "P", "P", "In", "P", "In", "Ga", "P", "Ga", "P", "P", "P", "In", "In", "Ga", "Ga", "P", "P", "In", "P", "P", "In", "Rh", "P", "Ga", "P", "Rh", "Rh", "Rh", "Sn", "Rh", "Sn", "Rh", "Sn", "Sn", "Rh", "Rh", "Rh", "Rh", "Rh", "Rh", "Rh", "Sn", "Sn", "Sn", "Rh", "Rh", "Sn", "Rh", "Rh", "Rh", "Rh", "Rh", "Rh", "Sn", "Sn"], "cartesian_positions_angstrom": [[-0.19, 1.666, -16.339], [-3.02, 4.455, -16.206], [-2.848, 1.827, -16.111], [-5.87, 3.646, -16.278], [-0.359, 4.588, -16.166], [-5.362, 0.758, -16.088], [-1.555, 0.375, -14.175], [-4.448, 2.713, -14.08], [-4.084, 5.335, -13.995], [-6.941, 1.921, -14.067], [-6.737, 4.934, -13.976], [-1.115, 3.308, -13.639], [-0.427, 5.18, -12.493], [-2.808, 1.797, -12.214], [-5.31, 0.696, -11.787], [-5.452, 3.705, -11.711], [-0.506, 3.064, -11.106], [-6.695, 1.711, -10.224], [-0.012, 5.482, -10.31], [-3.959, 5.759, -9.9], [-1.799, 1.163, -9.868], [-6.11, 2.881, -7.997], [-1.894, 2.929, -7.946], [-7.972, 4.553, -8.054], [-4.019, 4.371, -7.997], [-4.002, 0.0, -6.003], [-6.003, 1.308, -6.003], [0.0, 0.0, -6.003], [-2.001, 1.308, -6.003], [-4.002, 4.406, -4.002], [-6.003, 2.857, -4.002], [0.0, 4.406, -4.002], [-2.001, 2.857, -4.002], [-4.002, 0.0, -2.001], [-6.003, 1.308, -2.001], [0.0, 0.0, -2.001], [-2.001, 1.308, -2.001], [-4.002, 4.406, 0.0], [-6.003, 2.857, 0.0], [0.0, 4.406, 0.0], [-2.001, 2.857, 0.0], [-4.002, 0.0, 2.001], [-6.003, 1.308, 2.001], [0.0, 0.0, 2.001], [-2.001, 1.308, 2.001], [-4.002, 4.406, 4.002], [-6.003, 2.857, 4.002], [0.0, 4.406, 4.002], [-2.001, 2.857, 4.002], [-4.002, 0.0, 6.003], [-6.003, 1.308, 6.003], [0.0, 0.0, 6.003], [-2.001, 1.308, 6.003], [-4.008, 4.394, 7.982], [-0.014, 4.417, 8.021], [-6.022, 2.857, 8.012], [-2.002, 2.854, 8.012], [-3.998, 5.689, 9.973], [-0.034, 5.735, 10.024], [-6.013, 1.279, 10.001], [-2.026, 1.332, 10.042], [-5.99, 2.883, 11.934], [-4.045, 4.495, 11.998], [-0.018, 4.4, 12.033], [-2.07, 2.891, 12.062], [-4.417, 0.304, 13.717], [-2.441, 1.206, 14.04], [-7.752, 5.057, 14.293], [-5.82, 2.027, 14.362], [-3.798, 2.151, 15.705], [-1.531, 5.899, 15.856], [-6.576, 3.415, 15.932], [-1.177, 2.916, 15.92], [-6.382, 0.515, 15.934], [-4.029, 4.816, 15.961], [-2.442, 3.917, 17.98], [-7.916, 4.949, 18.028], [-5.429, 1.978, 18.09], [-0.09, 1.886, 18.059], [-2.924, 1.059, 18.151], [-5.293, 4.709, 18.244], [-4.134, 2.801, 20.221], [-6.492, 0.663, 20.214], [-6.969, 3.502, 20.165], [-1.242, 5.59, 20.183], [-1.512, 2.581, 20.155], [-3.868, 5.488, 20.259], [-5.539, 1.994, 22.287], [-2.456, 3.987, 22.29], [-2.906, 1.171, 22.295], [-7.888, 4.865, 22.304], [-5.283, 4.644, 22.284], [-0.17, 1.866, 22.306], [-4.167, 2.785, 24.359], [-6.484, 0.676, 24.389], [-6.965, 3.523, 24.447], [-1.244, 5.597, 24.42], [-1.533, 2.602, 24.433], [-3.869, 5.473, 24.31]]}}], "notes_on_the_results": {"notes": ["in cells 1 and 2 the two interfaces together are rich in the semiconductor's anions, as the search could choose among a face's endings and add atoms; a real contact with fewer to draw on could have another barrier", "in all of its cells the two crystals have mixed, so the interface isn't abrupt: the barrier there is that of the mixed layer found, and not of the contact's own crystal and face, and the interface energy includes the heat of that reaction, as far as this thin cell and short search let it go", "the search could add or remove atoms at the chemical potentials given, as if from a reservoir, and the interface energy includes what that gained; had the two crystals been their only source, with pure elements left over or the alloy's proportions shifted, the same cells would give 0.64 J/m², or less if those elements reacted in turn"]}, "run_times": ["structure search with the learned potential PET-MAD, 3 runs (99 to 151 atoms): 646 to 1,165 s each on 16 vCPUs (AMD EPYC).", "r²SCAN relaxation in our DFT code, 3 runs (99 to 151 atoms): 62 to 171 s each on 16 vCPUs (AMD EPYC, Intel Xeon).", "r²SCAN single point in our DFT code (110 atoms): 506 s on 16 vCPUs (AMD EPYC).", "r²SCAN single point in our DFT code, 2 runs (99 to 151 atoms): 244 to 449 s each on 16 vCPUs (AMD EPYC, Intel Xeon)."]}